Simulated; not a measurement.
{"material": "amorphous Si₉₄Ca₆ oxynitride with 27% N", "nominal_atomic_percent": {"Ca": 2.21, "N": 17.03, "O": 46.06, "Si": 34.7}, "how_its_cells_were_made": "The learned potential PET-MAD-S 1.6 cooled 6 melts of about 100 atoms (starting temperature 3800 to 4500 K) at 83 to 99 K/ps, with its pressure corrected to DFT's, to 45% of their starting temperature, and then to 300 K in a few ps. VASP, in r²SCAN+rVV10 without spin, then relaxed each glass's atoms and volume at 0 K. Springs kept the hot anions from pairing. So fast a quench leaves more disorder than a real glass has, and the composition may really crystallise or unmix.", "cells": 6, "density": {"method": "The volume that VASP's r²SCAN+rVV10 gave after the learned potential's quench.", "known_error": "It was 4% from the measured density (root mean square) in 45 oxide glasses and dense films.", "caution": "Some of these results are doubtful; see the notes after them.", "g_per_cm3": 2.43, "notes_on_the_results": {"caution": ["In cells 4 and 5, 8.7 to 11% of the volume lies over 2.2 Å from any atom, where another cell of this glass has 2%. Such holes can put the density, the conductivity and the dielectric constants far under a dense film's."]}}, "thermal_conductivity": {"method": "Calculated by the harmonic theory of Allen and Feldman, in r²SCAN+rVV10 without spin, by our plane-wave PAW DFT code. That relaxed each cell's atoms again at its volume, to 0.003 eV/Å, and found its force constants by perturbation theory, at 500 eV and Γ. They were interpolated to 4×4×4 wavevectors, with the long-ranged forces of the Born charges. A mode's diffusivity sums its couplings to the others by the heat flux, and we gave that sum's delta function a Gaussian's standard deviation of 1.5 to 1.7 meV, which is four spacings of the lower half of the modes. The modes have Bose–Einstein statistics, and the structure is frozen at every temperature. Anharmonicity, the long free paths of sound waves, any electrons' heat and a film's interfaces are left out.", "known_error": "It usually reads low, and it failed its check on films. For about 55 bulk oxide glasses at room temperature, it gave a median 0.8 of the measured value, and 0.65 to 1.1 for eight in ten. About a quarter of those were measured as diffusivities, which we multiplied by our own heat capacities. For 19 oxide and nitride films the median was 0.8 too, but that range was 0.5 to 1.6, and it predicted the changes between one laboratory's films no better than assuming none. In–Zn and In–Ga–Zn oxides read 0.45 to 0.75, and no oxide of Hf or Zr could be checked. Other temperatures are nearly unchecked, and the cold values can be much lower still, as Si₃N₄'s was at 100 K.", "numerical_tests": "In tests on three to fourteen oxide cells each, other k-points, a higher cutoff or HSE06 moved the value at 300 K by under 2%. Twice the atoms moved Al₂O₃'s by 2%, and SiO₂'s by −1 ± 8%. VASP's force constants, with our own sum, agreed within 3% in two cells.", "at_300_k_w_per_m_k": 0.901, "its_standard_error_over_the_cells": 0.04, "by_cell_at_300_k_w_per_m_k": {"1": 0.945, "2": 0.841, "3": 1.06, "4": 0.829, "5": 0.86, "6": 0.874}, "thermal_diffusivity_at_300_k_mm2_per_s": 0.518, "by_temperature_w_per_m_k": {"100 K": 0.404, "150 K": 0.59, "200 K": 0.725, "250 K": 0.825, "300 K": 0.901, "400 K": 1.01, "500 K": 1.07, "600 K": 1.11}}, "minimum_thermal_conductivity": {"method": "Cahill and Pohl's formula, for comparison, with the speeds of sound from Voigt's averages of VASP's r²SCAN+rVV10 elastic constants. For those a learned potential proposed how the ions follow a strain.", "known_error": "For about 75 oxides and nitrides, the value at 300 K was a median 1.0 times the measured one, and 0.7 to 1.6 for eight in ten. Such cells' Young's moduli average about a fifth under the measured ones, so the speeds are probably a tenth low.", "longitudinal_and_transverse_speeds_km_per_s": [6.64, 3.94], "at_300_k_w_per_m_k": 1.2, "at_high_temperature_w_per_m_k": 1.4}, "thermodynamics": {"method": "Our harmonic sums over the same r²SCAN+rVV10 modes of our DFT code, at constant volume.", "known_error": "They weren't checked against measurements. They leave out anharmonicity, expansion, the glass transition and the configurational entropy.", "heat_capacity_j_per_g_k": {"100 K": 0.233, "150 K": 0.383, "200 K": 0.513, "250 K": 0.624, "300 K": 0.718, "400 K": 0.861, "500 K": 0.957, "600 K": 1.02}, "vibrational_entropy_at_300_k_j_per_k_and_mole_of_atoms": 13.0, "zero_point_energy_mev_per_atom": 105.0}, "vibrations": {"method": "Our sums over the same harmonic r²SCAN+rVV10 modes and Allen–Feldman diffusivities of our DFT code, with the cells pooled. A participation ratio is 1 where all atoms share a mode's energy equally.", "known_error": "They weren't checked against measurements. In four cells of various glasses, VASP's wavenumbers agreed within about 5 cm⁻¹ (root mean square). So small a cell describes the lowest band poorly, and overstates a localised mode's participation ratio.", "columns": ["per cent of the modes", "their mean diffusivity in mm²/s", "per cent of the conductivity at 300 K", "their mean participation ratio at Γ", "per cent of the infrared intensity at Γ, by the Born charges of every cell"], "by_wavenumber_per_cm": {"0 to 100": [4.2, 1.014, 13.7, 0.33, 0.2], "100 to 200": [10.9, 0.734, 25.1, 0.42, 0.7], "200 to 300": [12.0, 0.613, 21.4, 0.46, 1.4], "300 to 400": [13.2, 0.493, 17.0, 0.49, 3.4], "400 to 500": [11.7, 0.375, 10.1, 0.46, 8.1], "500 to 600": [6.2, 0.318, 3.8, 0.39, 4.5], "600 to 700": [6.1, 0.304, 2.9, 0.35, 4.5], "700 to 800": [8.2, 0.26, 2.6, 0.32, 7.7], "800 to 900": [7.0, 0.174, 1.2, 0.23, 14.4], "900 to 1000": [5.6, 0.152, 0.6, 0.15, 16.8], "1000 to 1100": [6.9, 0.217, 0.8, 0.18, 24.2], "1100 to 1200": [6.0, 0.269, 0.7, 0.17, 10.6], "1200 to 1300": [1.9, 0.152, 0.1, 0.05, 2.9], "1300 to 1400": [0.2, 0.116, 0.0, 0.02, 0.8]}}, "dielectric_response": {"method": "Perturbation theory in r²SCAN+rVV10 by our DFT code, on a shifted 2×2×2 mesh, with the ions' part from the harmonic modes at Γ. One soft mode can dominate that part in a cell, so these are medians over every cell.", "known_error": "These weren't themselves checked against measurements. In 356 oxide cells both constants were a median 2% above those of a method in VASP, whose static constant erred by about 25% against measured oxides. That one was 1.6 to 1.8 times too high for five of nine films with much La or Zr, and only 0.4 to 0.6 of the four highest measured constants, those of Nb₂O₅, SrTa₂O₆, LaLuO₃ and a bismuth borate.", "electronic_dielectric_constant": 2.62, "static_dielectric_constant": 5.37, "mean_born_charges_e": {"Ca": 2.36, "N": -2.05, "O": -1.72, "Si": 3.12}}, "run_times": ["r²SCAN+rVV10 relaxation, perturbation theory with a field and Allen–Feldman sums in our DFT code, 6 runs (95 to 103 atoms): 348 to 633 s each on 16 vCPUs (AMD EPYC)."]}